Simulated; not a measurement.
{"formula": "Ta5Ge3", "space_group": "I4/mcm", "property": "orbital make-up of the electronic states", "method": {"name": "r²SCAN, with Löwdin's projections of the states", "program": "our DFT code", "known_error": "In our tests on 61 crystals, our DFT code and VASP agreed within 0.05 eV on a centre and 1 point on a share nine times in ten, but another choice of orbitals often changes a share by 10 to 60% of itself, and typically moves a centre by 0.1 eV, or by 0.3 for an early metal's d and 0.7 for a metal's p."}, "notes": ["Our DFT code projects the states on free atoms' orbitals, made orthogonal by Löwdin's method, and our own script averages over energy, so counts and shares are approximate.", "A shell's centre is the mean energy of the middle 80% of its filled states, over all its element's atoms, and its marks are the means around their 10% and 90% points. Its count includes its share of the bonds, so a formally empty shell has one too.", "Energies are from the Fermi level, and states are counted down to −17 eV. A shell may have gaps between its marks, so its centre is a mean and needn't be a level. Weight in a distant band can pull a mark far out, and the centre too.", "Densities of states are of both spins, and are converged to about 5%, except beside narrow peaks and in dips. Those at the Fermi level are averaged over about 0.1 eV, so beside a steep edge they take in its tail.", "The rest of the states lies in shells that aren't named, such as most elements' outer s, or in no orbital, as between the atoms. Most metals' empty p shells aren't projected on, so their neighbours' counts and shares take in part of that weight.", "These states are calculated without spin–orbit coupling, which would split Ta 5d."], "values": {"filled_shells": {"Ta 5d": {"electrons_per_atom": 4.1, "centre_eV": -2.5, "lower_mark_eV": -6.3, "upper_mark_eV": -0.5}, "Ge 4s": {"electrons_per_atom": 1.2, "centre_eV": -9.88, "lower_mark_eV": -11.9, "upper_mark_eV": -5.6}, "Ge 4p": {"electrons_per_atom": 2.9, "centre_eV": -4.14, "lower_mark_eV": -7.0, "upper_mark_eV": -2.0}}, "states_at_the_fermi_level_per_eV_per_atom": 0.41, "mean_states_per_eV_per_atom_in_ranges_from_the_fermi_level": {"−1.5 to 0 eV": 0.59, "−0.3 to 0 eV": 0.65, "0 to 0.3 eV": 0.31, "0 to 1.5 eV": 0.41}, "shares_at_the_fermi_level_percent": {"Ta 5d": 84, "Ge 4p": 8, "Ge 4s": 1, "the rest": 7}, "states_at_the_fermi_level_per_eV_per_atom_of_its_element": {"Ta 5d": 0.55, "Ge 4s": 0.011, "Ge 4p": 0.084}}, "structure": {"cell": {"a": 10.106, "c": 5.16}, "sites": [["Ta", "4b", 0, 0.5, 0.25], ["Ta", "16k", 0.0745, 0.2231, 0], ["Ge", "4a", 0, 0, 0.25], ["Ge", "8h", 0.1667, 0.6667, 0]], "relaxed_in": "r²SCAN", "starting_structure": "a calculated one from the Materials Project"}, "ground_state": {"method": "r²SCAN", "program": "our DFT code", "energy_above_hull_meV_per_atom": 21, "magnetic_order": "none"}, "notes_on_the_results": {"notes": ["Within 1.5 eV of the Fermi level the density of states, per eV and atom and averaged over about 0.1 eV, is highest (0.76) at the lower end of that range. Within 1.5 eV of the Fermi level it is lowest (0.30) at +0.10 eV.", "The remaining notes are on the crystal's structure and ground state.", "The crystal lies 21 meV per atom above another structure of this formula, one from our own calculations in space group I4/mcm too but with its atoms arranged differently.", "Spin–orbit coupling takes the ground state's density of states at the Fermi level from 0.41 to 0.32 per eV per atom."]}, "run_times": {"this_property": ["Our DFT code, r²SCAN single point with density of states (16 atoms, 8×8×8 k-mesh, 14×14×14 k-mesh for the density of states): 61 s on 16 vCPUs (AMD EPYC)."]}}